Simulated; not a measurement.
{"formula": "YBr4", "space_group": "C2/m", "property": "band gap", "method": {"name": "HSE06, without phonons or spin–orbit coupling, but for the values that name the coupling", "program": "dft", "known_error": "In our tests on 150 semiconductors to which it gave 1 to 4 eV, HSE06 missed the measured gap by 0.3 eV on average, and was up to about 1 eV too narrow in ionic ones."}, "notes": ["HSE06's band edges were sought on its k-mesh, at points where the ground state's bands lie at or near their edges, and where its own levels pointed to a narrower gap. So a place that symmetry doesn't fix is usually taken from those bands, and is only rough.", "In our tests on 16 gaps under 4 eV, HSE06 with the coupling was 0.2 eV narrower than measured on average, and it can be 1 eV narrower in an ionic crystal.", "Coordinates of k are in the reciprocal axes of the conventional cell."], "values": {"band_gap_eV": 3.34, "gap_type": "indirect, but nearly direct", "valence_top_at": "zone-boundary point k = (0, 0, 0.5)", "conduction_bottom_at": "zone-boundary point k = (0.5, 0.5, 0)", "least_direct_gap_eV": 3.37, "least_direct_gap_at": "near k = (0.48, 0.17, 0)", "band_gap_with_spin_orbit_eV": 3.25}, "structure": {"cell": {"a": 7.201, "b": 12.289, "c": 9.162, "beta": 99.18}, "sites": [["Y", "4g", 0, 0.1693, 0], ["Br", "4i", 0.0962, 0, 0.8207], ["Br", "4i", 0.3577, 0, 0.5417], ["Br", "8j", 0.1464, 0.3206, 0.8229]], "relaxed_in": "r²SCAN+rVV10", "starting_structure": "a calculated one from the Alexandria database"}, "ground_state": {"method": "r²SCAN+rVV10", "program": "dft", "energy_above_hull_meV_per_atom": 54, "band_gap_eV": 2.34, "magnetic_order": "none"}, "notes_on_the_results": {"notes": ["The gap with spin–orbit coupling is HSE06's, less the 0.09 eV that the coupling takes from the gap in r²SCAN on this structure."]}, "run_times": {"this_property": ["HSE06 single point with band energies (10 atoms, 24 k-points, bands at 4 k-points): 11 s on 16 vCPUs (AMD EPYC).", "r²SCAN single point, 2 runs (10 atoms): 5 s (24 k-points) and 22 s (96 k-points) on 4 vCPUs (AMD EPYC).", "r²SCAN single point with band energies, 2 runs (10 atoms, 24 k-points): 8 s (bands at 33 k-points) and 14 s (bands at 49 k-points) on 4 vCPUs (AMD EPYC).", "r²SCAN+SOC single point with band energies (10 atoms, 24 k-points, with a search for the band edges over many further k-points): 14 s on 16 vCPUs (Intel Xeon).", "Together these used 9.9 vCPU-minutes.", "Of these, the runs added for a study of the band edges with spin–orbit coupling (methods run: r²SCAN, r²SCAN+SOC) used 7.0 vCPU-minutes.", "A calculation may also rest on runs that weren't added for it."]}}